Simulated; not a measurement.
{"step": "Ir(C2H4)(acac)* → Ir(C2H4)* + acac*", "abbreviations": {"acac": "acetylacetonate, C5H7O2"}, "face": "Ir(100)", "about": "Part of a network of reactions for the thermal atomic layer deposition of Ir on itself. The slab was cut from the crystal at rev-vdW-DF2's lattice (a = 3.859 Å), and is 7.7 Å thick, with its lowest 60% of atoms held. In rev-vdW-DF2 its surface energy is 22% above that of the lowest face that was tried, (111). In rev-vdW-DF2's tests of this slab with Cl, CO and an adatom, a finer k-mesh than the energies' moved an energy of adsorption by up to 0.009 eV (0.5%), a wider cell (where the site was the same) by 0.02 eV (0.9%), and more held layers by 0.06 eV (3.3%), where the percentages are of those energies' mean size. This face is as it was cut. A real clean Ir(100) takes on a denser, nearly hexagonal top layer, which many adsorbates undo, and which wasn't calculated.", "method": "Plane-wave PAW DFT in our DFT code. rev-vdW-DF2 made the structures and vibrations, from starts that learned potentials proposed, and r²SCAN+rVV10, optB88-vdW and RPBE are single points on those structures. optB88-vdW is close kin to rev-vdW-DF2, so their agreement shows little, and RPBE has no dispersion, so it binds large fragments too weakly. A star marks what is adsorbed. Each fragment is alone in its cell on a clean face, where a film that grows is crowded and rough. Energies are electronic, with no zero-point energy unless they say so. The slab is Ir125, with its lowest 75 atoms held, in a cell of 1.86 nm² by 25 Å, with a dipole correction. Its k-mesh is 2×2 shifted for structures and 3×3 shifted for energies, which are extrapolated from a Gaussian smearing of 0.2 eV. Each energy had a search for lower electronic states. rev-vdW-DF2's also tested for a magnet, and the other methods have spin only where it found one. Wavenumbers are with the slab held still, so by the reduced mass the stretch of a bond to one of its atoms is too low, by up to about half where that atom is much the lighter. Reactants and products are each at their lowest found, and apart, from runs that aren't among those timed here. Atoms count as bonded within 1.22 times the sum of their covalent radii plus 0.1 Å, and hollows of different stacking aren't told apart.", "search": "The learned potential PET-MAD began 32 scans, and refined the lowest, which it also tried at 24 other places. Another learned potential climbed from 32 copies of the lowest tops. DFT tried 2 of the lowest paths, and a lower one may exist. Moves between sites and conformers are taken to be faster than the step. One calculator jumped between all these structures, which is the likely cause of any warning on its trajectory's energy.", "known_errors": ["Against 15 barriers of small molecules on Ru, Rh, Ir and NiAl, derived from measurements (three are those of functionals that match molecular beams, one of them RPBE), the mean absolute error was 0.41 eV (46% of the mean size) in rev-vdW-DF2, 0.50 (55%) in r²SCAN+rVV10, 0.35 (39%) in optB88-vdW and 0.16 (18%) in RPBE. On average rev-vdW-DF2 put the 7 from the gas 0.56 eV (77%) too low, the 5 splittings on the surface 0.29 eV (31%) too low and the 3 recombinations 0.28 eV (22%) too high. In rev-vdW-DF2, 29 differences between them of over 0.2 eV (0.87 on average) were 58% off, and 86% had the right sign. So rev-vdW-DF2 missed our pass mark (0.2 eV and 25%, with differences under 50% off and 85% right in sign). RPBE met it. Trends between faces are barely tested. No measured case had a halogen, a precursor or a large ligand, or was on Mo or a silicide.", "In all 26 whole reactions that were checked against tabulated enthalpies (of metal halides, carbonyls and RuO₄), all four methods put the way from the gaseous precursor to the film too far uphill, by a mean 1.6 to 1.9 eV a molecule (47% to 57% of the mean size). Their spread doesn't show this error, and how it's shared among the steps is unknown.", "A random 162 steps were searched again on PET-MAD alone, about three times as hard and from another seed. In rev-vdW-DF2 its top was over 0.1 eV lower (about 14% of a typical barrier) in 24, and that much higher in 11. Only 10 of the lower ones were converged saddles that lead to the products, and those were at most 0.5 eV lower.", "As a test of the program alone, VASP made r²SCAN+rVV10 single points on the same structures for 1099 steps of smaller fragments without spin. Its barriers differed from our DFT code's by a mean 0.004 eV (0.6% of their mean size), and by at most 0.03."], "outcome": "The top is a saddle that was converged on DFT's forces, with a negative curvature along its mode. DFT relaxations from its two sides gave the structures before and after it. Those could stop at 0.05 eV/Å, so either may be a shelf and no true minimum. The saddle's mode hardly changes the reacting Ir–O distance, so it's mainly another motion, such as a turn, a slide or an approach to the slab.", "top_above_the_reactants_eV": {"rev-vdW-DF2": 0.25, "r²SCAN+rVV10": 0.28, "optB88-vdW": 0.24, "RPBE": 0.2, "range": "0.08 eV, 33% of their mean size (0.04 eV without RPBE)"}, "reaction_energy_eV": {"rev-vdW-DF2": -0.17, "r²SCAN+rVV10": -0.13, "optB88-vdW": -0.18, "RPBE": -0.33, "range": "0.20 eV, 99% of their mean size (0.05 eV without RPBE)", "signs": "agree"}, "rates": {"about": "By transition-state theory, at kT/h over the highest in free energy of the top and the two sides, with no tunnelling, diffusion or count of equivalent paths. Where two fragments meet, a constant is per site, and is to be multiplied by both coverages. The adsorbate's atoms vibrate harmonically on a rigid slab, with imaginary modes and those under 50 cm⁻¹ raised to that, which understates the entropy of what is loosely bound.", "°C": [200, 300, 400], "forward": {"rev-vdW-DF2_zero_point_change_to_the_top_eV": -0.01, "rev-vdW-DF2_prefactor_over_the_top_at_300_°C_per_s": "4.3e+12", "log10_rate_constant_per_s": {"rev-vdW-DF2": [10.1, 10.5, 10.9], "r²SCAN+rVV10": [9.8, 10.3, 10.7], "optB88-vdW": [10.2, 10.7, 11.0], "RPBE": [10.7, 11.0, 11.3], "range": [0.9, 0.7, 0.6], "range_without_RPBE": [0.4, 0.4, 0.3]}}, "backward": {"rev-vdW-DF2_zero_point_change_to_the_top_eV": -0.01, "rev-vdW-DF2_prefactor_over_the_top_at_300_°C_per_s": "2.6e+12", "log10_rate_constant_per_s": {"rev-vdW-DF2": [8.0, 8.8, 9.4], "r²SCAN+rVV10": [8.1, 8.9, 9.4], "optB88-vdW": [8.1, 8.8, 9.4], "RPBE": [6.9, 7.8, 8.5], "range": [1.2, 1.1, 0.9], "range_without_RPBE": [0.1, 0.1, 0.0]}}}, "in_rev-vdW-DF2": {"apart": {"Ir(C2H4)(acac)*": "Ir to 4 Ir; C to 1 Ir (×2); O to 1 Ir (×2); C to 2 Ir", "Ir(C2H4)*": "Ir to 4 Ir", "acac*": "C to 1 Ir (×2); O to 1 Ir (×2); C to 2 Ir"}, "along_the_path": {"before": {"eV_against_the_top_on_the_structures_mesh": -0.24, "parting_Ir1–O13_Å": 2.29, "bonded": "Ir to 4 Ir; C to 1 Ir (×2); O to 1 Ir (×2); C to 2 Ir"}, "top": {"eV_against_the_top_on_the_structures_mesh": 0.0, "parting_Ir1–O13_Å": 2.64, "bonded": "Ir to 4 Ir; C to 1 Ir (×2); O to 1 Ir (×2); C to 2 Ir"}, "after": {"eV_against_the_top_on_the_structures_mesh": -0.1, "parting_Ir1–O13_Å": 2.75, "bonded": "Ir to 4 Ir; C to 1 Ir (×2); O to 1 Ir (×2); C to 2 Ir"}}, "at_the_top": {"bonds_to_the_slab_Å": {"Ir1–Ir(s)": [2.46, 2.61, 2.62, 2.63], "C12–Ir(s)": [2.15], "O13–Ir(s)": [2.05], "C14–Ir(s)": [2.33, 2.4], "C16–Ir(s)": [2.16], "O21–Ir(s)": [2.01]}, "own_bonds_Å": {"Ir1–C2": 2.11, "Ir1–C5": 2.19, "C2–C5": 1.42, "C8–C12": 1.51, "C12–O13": 1.36, "C12–C14": 1.48, "C14–C16": 1.48, "C16–C17": 1.51, "C16–O21": 1.35}, "bader_charge_e": -0.56, "bader_charges_e": {"Ir1": 0.2, "C2": -0.13, "C5": -0.1, "C8": 0.03, "C12": 0.51, "O13": -0.97, "C14": -0.14, "C16": 0.53, "C17": 0.03, "O21": -0.95}, "work_function_eV": {"clean": 5.81, "with_it": 4.96}, "d_band_centre_of_the_bonded_atoms_when_clean_eV": -2.03, "largest_move_of_a_slab_atom_Å": 0.13, "wavenumbers_cm-1": "74i 61 72 95 99 122 124 143 146 159 195 230 236 243 278 325 341 375 385 429 450 459 553 591 622 639 782 796 828 846 904 920 935 936 970 990 1000 1082 1142 1169 1179 1180 1182 1320 1342 1343 1402 1408 1411 1417 1418 1464 2913 2915 2977 2981 3001 3028 3031 3031 3068 3081 3115", "structure_Å": "Ir1 0.00 0.00 1.74; C2 0.16 -0.39 3.81; H3 1.19 -0.69 4.04; H4 -0.20 0.50 4.35; C5 -0.76 -1.33 3.30; H6 -1.84 -1.17 3.42; H7 -0.46 -2.36 3.10; C8 -0.60 4.05 3.08; H9 -0.60 5.15 3.05; H10 0.42 3.69 2.85; H11 -0.86 3.72 4.10; C12 -1.58 3.46 2.09; O13 -1.57 2.10 2.06; C14 -2.90 4.12 1.98; H15 -2.93 5.13 2.40; C16 -4.20 3.40 2.08; C17 -5.22 3.96 3.05; H18 -4.99 3.57 4.06; H19 -5.20 5.06 3.07; H20 -6.22 3.62 2.77; O21 -4.23 2.05 2.00; Ir(s) -1.52 -1.30 0.05; Ir(s) -1.44 1.46 0.12; Ir(s) 1.29 -1.28 0.09; Ir(s) 1.30 1.50 0.02; Ir(s) -1.43 4.22 0.08; Ir(s) -4.26 4.23 0.09; Ir(s) -4.23 1.46 0.08"}}, "notes": ["Whatever has over nine atoms other than H is in a wider cell than the rest. Each energy is taken against its own cell's clean slab."], "run_times": ["a search for a fragment's poses with the learned potential PET-MAD (146 atoms): 2,030 s on 16 vCPUs (Intel Xeon).", "a search for a step's saddles with the learned potential PET-MAD (146 atoms): 2,243 s on 16 vCPUs (AMD EPYC).", "rev-vdW-DF2 search for a saddle and its ends in our DFT code, with the learned potential PET-MAD choosing the steps, 2 runs (146 atoms): 1,309 to 1,396 s each on 16 vCPUs (AMD EPYC).", "rev-vdW-DF2 relaxation of a slab in our DFT code (125 atoms): 186 s on 16 vCPUs (Intel Xeon).", "a run of our DFT code that needed more memory, 2 runs (125 to 146 atoms): 411 to 450 s each on 16 vCPUs (Intel Xeon).", "rev-vdW-DF2 single point on a slab in our DFT code, with a search for lower electronic states, 2 runs (125 to 146 atoms): 863 to 1,225 s each on 32 vCPUs (Intel Xeon).", "r²SCAN+rVV10 single point on a slab in our DFT code, with a search for lower electronic states, 2 runs (125 to 146 atoms): 405 to 512 s each on 16 vCPUs (AMD EPYC).", "optB88-vdW single point on a slab in our DFT code, with a search for lower electronic states, 2 runs (125 to 146 atoms): 155 to 220 s each on 16 vCPUs (AMD EPYC).", "RPBE single point on a slab in our DFT code, with a search for lower electronic states, 2 runs (125 to 146 atoms): 192 to 231 s each on 16 vCPUs (AMD EPYC, Intel Xeon).", "rev-vdW-DF2 single point on a slab in our DFT code, with a search for lower electronic states (125 atoms): 291 s on 16 vCPUs (Intel Xeon).", "searches for saddles and their ends with a learned potential, and not DFT (146 atoms): 39 s on one shared H100.", "rev-vdW-DF2 force constants of an adsorbate by finite differences in our DFT code, 4 runs (146 atoms): 1,800 to 3,322 s each on 16 vCPUs (AMD EPYC, Intel Xeon)."]}